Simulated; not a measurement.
{"fragment": "CH3CHC(O)CHC", "formula": "C5H5O", "face": "Ru(0001)", "about": "Part of a network of reactions for the thermal atomic layer deposition of Ru on itself. The slab was cut from the crystal at rev-vdW-DF2's lattice (a = 2.711, c = 4.276 Å), and is 6.4 Å thick, with its lowest 50% of atoms held. In rev-vdW-DF2's tests of this slab with Cl, CO and an adatom, a finer k-mesh than the energies' moved an energy of adsorption by up to 0.01 eV (0.5%), a wider cell (where the site was the same) by 0.01 eV (0.6%), and more held layers by 0.07 eV (3.3%), where the percentages are of those energies' mean size.", "method": "Plane-wave PAW DFT. rev-vdW-DF2 made the structures and vibrations, from starts that learned potentials proposed, and r²SCAN+rVV10, optB88-vdW and RPBE are single points on those structures. optB88-vdW is close kin to rev-vdW-DF2, so their agreement shows little, and RPBE has no dispersion, so it binds large fragments too weakly. A star marks what is adsorbed. Each fragment is alone in its cell on a clean face, where a film that grows is crowded and rough. Energies are electronic, with no zero-point energy unless they say so. The slab is Ru64, with its lowest 32 atoms held, in a cell of 1.02 nm² by 22.5 Å, with a dipole correction. Its k-mesh is 2×2 shifted for structures and 3×3 shifted for energies, which are extrapolated from a Gaussian smearing of 0.2 eV. Each energy had a search for lower electronic states. rev-vdW-DF2's also tested for a magnet, and the other methods have spin only where it found one. Free molecules and solids were relaxed in rev-vdW-DF2 too, in cells and meshes of their own, and each method has one cutoff for them and the slab. Atoms count as bonded within 1.22 times the sum of their covalent radii plus 0.1 Å, and hollows of different stacking aren't told apart. Wavenumbers are with the slab held still, so by the reduced mass the stretch of a bond to one of its atoms is too low, by up to about half where that atom is much the lighter.", "search": "The learned potential PET-MAD relaxed 112 starts, which were made by docking it at random sites. It then tried 96 changes to the lowest. Another learned potential relaxed 144 more starts. DFT relaxed 5 of the proposed structures.", "known_errors": ["Against 9 binding energies of H, O and small molecules on Ru, Rh and Ir, derived from measurements, the mean absolute error was 0.33 eV (29% of the mean size) in rev-vdW-DF2, 0.49 (43%) in r²SCAN+rVV10, 0.33 (29%) in optB88-vdW and 0.29 (25%) in RPBE. In rev-vdW-DF2, all of them were too strong. RPBE's error is mostly that of NH₃ and two alkanes, which it binds too weakly or not at all. In rev-vdW-DF2, 7 differences between them of over 0.2 eV (0.61 on average) were 25% off, and 100% had the right sign. So rev-vdW-DF2 missed our pass mark (0.2 eV and 25%, with differences under 50% off and 85% right in sign). Trends between faces are barely tested. No measured case had a halogen, a precursor or a large ligand, or was on Mo or a compound.", "A random 75 early fragments were searched again, about three times as hard and from another seed. In rev-vdW-DF2 that found a state over 0.1 eV lower (3% of a mean formation energy) in 6 of them, by at most 0.8 eV. The larger ones among them had had about 50 to 65 starts on PET-MAD, where later ones have 112."], "first_starts_that_became_something_else_on_PET-MAD": {"CH3CHC(O)CCH*": 3, "cyclo[C(O)CH(CH3)CCH]*": 2}, "formation_energy_eV": {"reaction": "5 CH4(g) + H2O(g) → CH3CHC(O)CHC* + 8.5 H2(g)", "rev-vdW-DF2": 3.87, "r²SCAN+rVV10": 4.26, "optB88-vdW": 3.92, "RPBE": 6.11, "range": "2.24 eV, 49% of their mean size (0.39 eV without RPBE)", "signs": "agree"}, "in_rev-vdW-DF2": {"bonded": "C to 3 Ru; C to 1 Ru (×3); O to 1 Ru", "bonds_to_the_slab_Å": {"C1–Ru(s)": [2.01, 2.03, 2.08], "C2–Ru(s)": [2.15], "C4–Ru(s)": [2.53], "O5–Ru(s)": [2.03], "C6–Ru(s)": [2.23]}, "own_bonds_Å": {"C1–C2": 1.44, "C2–C4": 1.47, "C4–O5": 1.32, "C4–C6": 1.46, "C6–C8": 1.51}, "bader_charge_e": -1.03, "bader_charges_e": {"C1": -0.49, "C2": -0.11, "C4": 0.62, "O5": -1.04, "C6": -0.12, "C8": 0.02}, "work_function_eV": {"clean": 5.3, "with_it": 4.84}, "d_band_centre_of_the_bonded_atoms_when_clean_eV": -1.46, "largest_move_of_a_slab_atom_Å": 0.13, "wavenumbers_cm-1": "92 151 178 190 283 320 338 407 456 466 496 515 599 638 779 807 838 944 1000 1060 1131 1158 1223 1270 1335 1345 1383 1427 2742 2902 2994 3002 3047", "poses_and_their_eV_above_it_on_the_structures_mesh": [["C to 3 Ru; C to 1 Ru (×2); O to 1 Ru", -0.01], ["C to 3 Ru; C to 1 Ru (×3); O to 1 Ru", 0.0], ["C to 3 Ru; C to 1 Ru (×3); O to 1 Ru", 0.1], ["C to 3 Ru; C to 1 Ru (×3); O to 2 Ru", 0.1], ["C to 3 Ru; C to 1 Ru (×3); O to 2 Ru", 0.13]], "structure_Å": "C1 0.00 0.00 1.28; C2 0.03 1.20 2.08; H3 -0.84 1.48 2.69; C4 1.21 2.08 2.11; O5 2.42 1.56 2.02; C6 1.09 3.53 2.26; H7 2.01 3.95 2.69; C8 -0.17 4.10 2.87; H9 -1.09 3.81 2.31; H10 -0.33 3.74 3.91; H11 -0.14 5.20 2.89; Ru(s) -1.46 -0.80 0.11; Ru(s) 1.38 -0.82 0.07; Ru(s) -0.07 1.62 -0.02; Ru(s) 2.69 1.58 0.01; Ru(s) 1.29 3.93 0.08"}, "run_times": ["a search for a fragment's poses with the learned potential PET-MAD (75 atoms): 368 s on 16 vCPUs (AMD EPYC).", "relaxations with a learned potential, and not DFT (75 atoms): 25 s on one shared H100.", "rev-vdW-DF2 relaxation of a slab, 6 runs (64 to 75 atoms): 29 to 113 s each on 16 vCPUs (AMD EPYC).", "rev-vdW-DF2 single point on a slab, with a search for lower electronic states, 4 runs (64 to 75 atoms): 16 to 310 s each on 16 vCPUs (AMD EPYC).", "r²SCAN+rVV10 single point on a slab, with a search for lower electronic states, 2 runs (64 to 75 atoms): 115 to 130 s each on 16 vCPUs (AMD EPYC).", "optB88-vdW single point on a slab, with a search for lower electronic states, 2 runs (64 to 75 atoms): 32 to 45 s each on 16 vCPUs (AMD EPYC).", "RPBE single point on a slab, with a search for lower electronic states, 2 runs (64 to 75 atoms): 24 to 33 s each on 16 vCPUs (AMD EPYC).", "rev-vdW-DF2 force constants of an adsorbate by finite differences in the DFT code, 2 runs (75 atoms): 354 to 477 s each on 16 vCPUs (AMD EPYC)."]}